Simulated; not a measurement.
{"formula": "Sr8Sb4OF2", "space_group": "I4/mmm", "property": "lattice thermal conductivity", "of": {"temperature_K": 300}, "method": {"name": "harmonic phonons by finite displacements in r²SCAN+rVV10", "program": "Our DFT code for the forces and phonopy 4.13 for the interpolation, with our own scripts for the force constants and sums", "known_error": "In our tests of r²SCAN, 11 of 136 crystals with a measured structure had an imaginary mode, and in 7 crystals whose lowest mode was at 20i to 73i cm⁻¹, VASP's lay within 9 cm⁻¹ of it."}, "notes": ["Wavevectors q are in the reciprocal axes of the conventional cell.", "The values leave out spin–orbit coupling.", "The remaining notes are on the crystal's structure and ground state.", "The gap in r²SCAN+rVV10 is typically 20 to 30% too narrow, by our tests.", "With spin–orbit coupling a gap in r²SCAN+rVV10 is usually too narrow, so it needn't be nearer the real one than the gap without."], "structure": {"cell": {"a": 4.909, "c": 35.729}, "sites": [["Sr", "4c", 0, 0.5, 0], ["Sr", "4d", 0, 0.5, 0.25], ["Sr", "4e", 0, 0, 0.0828], ["Sr", "4e", 0, 0, 0.3407], ["Sb", "4e", 0, 0, 0.1781], ["Sb", "4e", 0, 0, 0.4333], ["O", "2a", 0, 0, 0], ["F", "4e", 0, 0, 0.2715]], "relaxed_in": "r²SCAN+rVV10", "starting_structure": "a calculated one, made by putting other elements into a structure from the Materials Project or the Crystallography Open Database and relaxing it with the learned potential PET-OMat"}, "values": {"conductivity_W_per_m_K": null}, "ground_state": {"method": "r²SCAN+rVV10", "program": "our DFT code", "energy_above_hull_meV_per_atom": 17, "magnetic_order": "none"}, "notes_on_the_results": {"notes": ["No conductivity was calculated, since the Boltzmann equation needs every phonon to be real.", "There are imaginary modes at 2 of the 4 wavevectors that were calculated. The lowest calculated mode is 67i cm⁻¹ at q = (1/2, 0, 1/2). It has 44% of its kinetic energy on O, 42% on Sr and 14% on Sb, and moves the atoms mostly along c. O moves furthest. So the crystal would distort at 0 K, unless zero-point motion prevents it. Heat can make such a structure stable, which harmonic phonons can't show."]}, "run_times": {"this_property": ["Our DFT code, r²SCAN+rVV10 single point, 48 runs: from 12 s (15 atoms, 200 k-points) to 1.7 min (30 atoms, 100 k-points) on 16 vCPUs, summing to 55 min.", "Our DFT code, r²SCAN DFPT permittivity and Born charges with their ground state (15 atoms, 49 k-points, 200-point k-mesh for the density and further k-points of its own for the field's response): 1.9 min on 16 vCPUs (AMD EPYC).", "phonopy, phonon spectrum and thermal properties from given force constants (15 atoms): 6 s on 4 vCPUs (AMD EPYC).", "phonopy, phonon density of states from given force constants (15 atoms): 5 s on 4 vCPUs (AMD EPYC).", "Together these used 15 vCPU-hours."]}}